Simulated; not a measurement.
{"formula": "LuPtBi", "space_group": "F-43m", "property": "sound speeds, the Debye temperature, and rough estimates of the thermal conductivity", "method": {"name": "Christoffel's equation for sound, starting from the crystal as relaxed in r²SCAN", "program": "dft", "run_in": "r²SCAN", "by_quantity": ["Debye temperature, longitudinal speed of sound, transverse speed of sound: r²SCAN, from the elastic constants"], "in_general": "The elastic constants, from strained cells in the ground state's own method, give the speeds and the Debye temperature. Cahill's model gives the conductivity of a glass, and Slack's formula a rough one for the crystal, with no scattering calculated and the anharmonicity guessed from Poisson's ratio. In our test on 51 measured crystals, with r²SCAN's elastic constants, Slack's was typically off by a factor of 2.6, either way. The ground state's own program gives the stresses. Our own scripts fit the elastic constants to them, and apply the published formulas."}, "values": {"longitudinal_sound_speed_of_a_polycrystal_in_km/s": 3.54, "shear_sound_speed_of_a_polycrystal_in_km/s": 1.88, "Debye_mean_of_the_sound_speeds_in_km/s": 2.1, "highest_sound_speed_in_any_direction_in_km/s": 3.57, "lowest_sound_speed_in_any_direction_in_km/s": 1.82, "acoustic_impedance_of_a_polycrystal_in_MRayl": 46.9, "Debye_temperature_from_the_elastic_constants_in_K": 216, "least_lattice_thermal_conductivity_at_300_K_by_Cahill's_model_in_W/(m_K)": 0.47, "lattice_thermal_conductivity_at_300_K_by_Slack's_formula_in_W/(m_K)": null}, "structure": {"cell": {"a": 6.621}, "sites": [["Lu", "4a", 0, 0, 0], ["Pt", "4c", 0.25, 0.25, 0.25], ["Bi", "4b", 0.5, 0.5, 0.5]], "relaxed_in": "r²SCAN", "starting_structure": "a calculated one from the Materials Project"}, "notes_on_the_results": {"notes": ["Sound, from the elastic constants by the DFT code's r²SCAN: in a polycrystal 3.54 km/s lengthwise and 1.88 in shear, from a bulk modulus of 104 GPa, a shear modulus of 46.8 GPa and a density of 13.25 g/cm³. Its acoustic impedance is 46.9 MRayl.", "The three waves' speeds in km/s are 3.50, 1.92 and 1.92 along a. Over all directions they range from 1.82 to 3.57.", "Debye temperature: 216 K, from a mean speed of 2.10 km/s, which is over the single crystal's directions and weights the slowest waves most.", "Cahill's model gives 0.47 W/(m K) at 300 K for the conductivity that its lattice would have as a glass, which is roughly the least that it could have.", "In r²SCAN it is a metal, whose electrons carry and scatter heat, so Slack's estimate is left out."]}, "run_times": {"this_calculation": ["r²SCAN relaxation in a fixed cell for the elastic constants, 2 runs (3 atoms, 16×16×16 k-mesh): 70 s (5 steps) and 1.9 min (4 steps) on 16 vCPUs."]}}